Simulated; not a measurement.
{"material": "amorphous SiO₂/largely crystalline HfO₂ with an oxide layer of In, at 10.9×10¹⁴ cations/cm²", "family": "thinner and thicker dipole layers between amorphous silica and largely crystalline hafnia", "design": {"dopant": "In", "codopant": null, "share": 50, "cations": 12}, "added_cations_1e14_per_cm2": {"In": 10.88}, "method": "Learned potentials made this structure. NEP89 quenched the two films, and PET-MAD relaxed them, and then, with every mass set to 25 u, melted the middle of the stack at 5000 K, held it at 3200 K for 4.5 ps, cooled it to 1400 K in 9 ps and then to 100 K, and relaxed it. r²SCAN at 500 eV (PAW, Γ point, dipole correction) then relaxed it for up to 12 steps, towards 0.12 eV/Å. Atoms tagged 0 stayed where the potentials put them, and those tagged 2 moved as one body. The undoped stacks' and crystalline oxides' values were calculated beforehand in the DFT code, with the same PAW files. A threshold shift is the vacuum step of a blank, which is the same stack with a layer of HfO₂, less this stack's. The blank's layer has as many cations as this one. What HSE06 adds to the blank is taken from a blank with eight. No cell was tested for whether bonds still join the silica to the hafnia.", "check_against_measurements": "At this dose the method failed its check. With La, Al and Y, mean shifts from the blank were 0.37 V off, where predicting no shift gives 0.29, though the three came out in the measured order. From the stack with no layer, which wasn't the check's zero, they were 0.20 V off. The measured values were interpolated or scaled from other doses, and the other elements and quantities are unchecked at this one. No measured shift was compared for In.", "limits": "There is no silicon channel, gate metal or fixed charge, and the layer was put at the interface by hand. The potentials have no explicit long-range electrostatics. PET-MAD's energies favour large dipoles more than r²SCAN's do, so it probably exaggerates differences between layers. The slab's free faces can set its gap. The melt's height is fixed by an assumed volume for each oxide, which the added thickness mostly repeats.", "note": "This is one small glass. Its step scatters from glass to glass by 0.6 to 1.2 V, depending on the layer, so only the mean of many is a prediction. A state's shares are as the DFT code divides it among the atoms, and another division would give other shares.", "zero_of_the_shifts": "The blank only adds HfO₂ to HfO₂, which should shift nothing, yet its vacuum step lies 0.41 ± 0.05 V from that of the stack with no layer, for an unknown cause. So the zero of these shifts is unsure by about that much, and those from the blank were mostly more negative than the measured ones. This layer's mean shift is negative from the blank and positive from the stack with no layer, so the calculation doesn't show which way it moves a threshold.", "threshold_shift_of_all_cells_V": {"mean": -0.212, "standard_error": 0.07, "cells": 126, "mean_from_the_stack_with_no_layer": 0.197}, "r2SCAN": {"vacuum_step_hafnia_less_silica_eV": -1.49, "slab_gap_eV": 2.499, "highest_filled_state_shares": {"O": 0.94, "Si": 0.01, "Hf": 0.02, "In": 0.03}, "lowest_empty_state_shares": {"O": 0.57, "Si": 0.03, "Hf": 0.06, "In": 0.34}, "threshold_shift_V": -0.166, "largest_force_left_eV_per_angstrom": 0.118, "dopants": {"In": {"effective_coordination_number": 4.97, "oxygen_bond_angstrom": 2.147, "share_of_its_oxygens_on_Si": 0.37, "share_of_its_oxygens_on_Hf": 0.68}}, "Si_O_Si_bridges": 41, "oxygens_on_one_Si": 14, "O_O_bonds": 0}, "structure_from_the_learned_potentials": {"cell_angstrom": [10.5, 10.5, 30.0], "elements": "O O O O O O O O Si O Si O O O Si O Si O O Si O Si O O Si Si Si O O O Si O O O Si O Si O O O Si O O O O O O O O Si Si Si Si O Si O O O O Si O O Si O Si O Si O O O Si Si Hf O O Hf Hf O O O O Hf O O O O O Hf O Hf O O O O Hf O O Hf O Hf O Hf O O O O O O Hf O O O O Hf Hf Hf O Hf O O Hf O O O Hf O Hf O O O Hf Hf O O Hf O Hf O O O Hf O Hf O O In O O In In In O In O O In O O In O In In O O O O In O In O O O O In", "tags": "001010101101101100101000000111100101010101101000101000101111001110101011212122221212212111121121211212122211222212112122112122122122112111121211111111111111111111111111111111", "positions_angstrom": [[5.346, 7.885, 5.44], [6.791, 5.822, 5.841], [9.212, 10.153, 12.373], [0.037, 2.566, 6.656], [6.123, 5.258, 12.341], [3.437, 4.273, 8.075], [8.052, 7.06, 11.543], [1.665, 0.792, 5.688], [6.313, 8.786, 13.852], [9.198, 1.059, 9.984], [1.586, 2.216, 6.45], [7.531, 4.863, 10.127], [4.688, 4.391, 14.378], [2.336, 8.826, 7.186], [7.733, 0.511, 9.502], [1.65, 3.414, 9.785], [7.77, 0.373, 6.288], [4.191, 5.452, 5.816], [8.478, 4.653, 12.786], [1.474, 7.513, 7.663], [4.142, 2.476, 9.874], [8.383, 5.905, 6.11], [7.542, 0.557, 7.884], [5.347, 9.317, 7.636], [9.937, 8.491, 5.9], [5.214, 8.133, 8.751], [2.143, 9.734, 5.825], [0.435, 4.337, 11.949], [6.474, 9.02, 12.249], [3.817, 7.953, 9.611], [3.651, 4.267, 15.631], [5.153, 6.782, 7.836], [8.458, 3.424, 7.975], [4.206, 0.169, 11.11], [2.932, 2.97, 8.89], [5.238, 2.189, 12.478], [5.375, 6.476, 6.238], [9.918, 10.358, 15.007], [8.534, 5.994, 7.735], [2.211, 8.342, 11.637], [9.028, 3.075, 6.477], [0.855, 0.99, 11.709], [10.053, 4.979, 9.564], [8.937, 9.77, 5.989], [2.147, 5.814, 10.626], [9.098, 7.178, 5.363], [3.725, 9.862, 5.384], [1.899, 6.135, 6.883], [2.65, 0.355, 14.084], [8.52, 4.809, 8.845], [7.239, 8.38, 10.976], [2.922, 4.879, 6.644], [5.168, 9.394, 6.008], [10.449, 7.977, 7.354], [9.422, 9.395, 13.786], [0.84, 8.941, 5.121], [6.26, 7.744, 9.885], [2.689, 2.986, 15.32], [7.929, 9.485, 10.056], [9.818, 3.581, 12.824], [6.382, 10.398, 5.575], [2.355, 1.893, 7.836], [2.45, 7.431, 10.36], [6.481, 1.249, 10.233], [9.774, 0.954, 11.507], [8.192, 1.866, 5.78], [5.013, 1.545, 10.955], [2.261, 3.598, 5.852], [1.322, 7.592, 9.235], [8.988, 4.465, 5.625], [0.931, 4.706, 10.433], [7.558, 5.506, 11.625], [3.945, 2.519, 24.454], [9.354, 9.143, 18.632], [2.656, 4.272, 24.824], [6.107, 7.515, 18.276], [1.279, 4.271, 23.354], [0.157, 9.521, 23.058], [7.937, 6.014, 22.864], [7.931, 9.516, 22.863], [6.563, 9.291, 19.163], [3.941, 9.519, 24.455], [9.811, 6.098, 18.85], [5.41, 6.02, 23.056], [5.095, 7.769, 24.875], [9.364, 3.807, 17.656], [2.683, 9.519, 22.872], [7.756, 2.721, 16.947], [10.272, 6.217, 15.905], [2.722, 2.392, 17.462], [3.848, 2.343, 19.095], [7.901, 7.768, 24.816], [6.727, 0.532, 21.223], [4.035, 0.975, 16.446], [1.278, 7.772, 23.356], [1.298, 7.912, 21.259], [2.65, 0.769, 24.826], [5.312, 9.57, 20.807], [9.125, 0.772, 20.227], [3.947, 6.019, 24.452], [1.411, 0.846, 21.311], [6.53, 4.271, 23.349], [9.168, 7.706, 20.821], [10.342, 7.772, 24.879], [5.097, 4.27, 24.877], [2.653, 7.772, 24.827], [7.547, 4.594, 15.923], [8.663, 0.956, 17.238], [9.19, 9.519, 24.447], [2.687, 6.023, 22.871], [0.159, 2.522, 23.058], [5.406, 9.521, 23.059], [6.777, 4.32, 21.174], [9.192, 2.52, 24.448], [0.521, 4.344, 19.159], [2.328, 9.651, 20.785], [5.093, 0.77, 24.879], [2.685, 2.509, 20.736], [7.9, 0.772, 24.812], [10.34, 0.77, 24.876], [8.775, 5.74, 17.036], [3.9, 0.442, 20.778], [7.903, 4.273, 24.825], [6.608, 7.969, 21.264], [6.523, 0.771, 23.347], [7.934, 2.528, 22.864], [8.206, 9.488, 20.553], [0.162, 6.022, 23.063], [10.344, 4.269, 24.878], [1.207, 2.312, 19.193], [1.276, 0.771, 23.354], [9.191, 6.018, 24.45], [4.018, 4.184, 20.852], [6.861, 2.796, 18.712], [6.526, 7.771, 23.346], [3.874, 8.206, 20.55], [8.19, 5.736, 20.659], [10.392, 8.125, 13.726], [1.357, 9.485, 19.053], [2.685, 2.517, 22.872], [0.238, 7.783, 19.521], [5.407, 2.521, 23.058], [1.21, 6.972, 14.722], [1.451, 4.203, 21.034], [4.553, 8.124, 17.189], [3.02, 6.613, 17.536], [6.625, 2.223, 15.198], [1.898, 4.251, 17.744], [3.579, 9.564, 15.928], [2.469, 10.29, 12.036], [8.563, 9.506, 16.602], [4.624, 6.089, 18.889], [5.234, 4.032, 19.145], [2.042, 8.184, 16.06], [9.114, 2.293, 12.157], [10.475, 0.668, 18.557], [1.793, 6.408, 19.207], [2.425, 6.36, 13.322], [6.709, 3.938, 14.031], [9.298, 4.111, 20.466], [7.92, 2.477, 20.652], [4.707, 1.442, 14.431], [5.308, 9.864, 14.528], [5.757, 7.33, 14.189], [2.916, 5.712, 15.719], [1.201, 1.118, 16.873], [4.381, 6.15, 13.264], [7.887, 9.022, 14.429], [0.973, 1.499, 14.842], [7.65, 7.636, 16.935], [10.313, 3.146, 14.284], [7.241, 5.895, 18.864], [4.43, 3.844, 16.99], [3.271, 6.104, 20.777]]}, "structure_after_r2SCAN": {"cell_angstrom": [10.5, 10.5, 30.0], "elements": "O O O O O O O O Si O Si O O O Si O Si O O Si O Si O O Si Si Si O O O Si O O O Si O Si O O O Si O O O O O O O O Si Si Si Si O Si O O O O Si O O Si O Si O Si O O O Si Si Hf O O Hf Hf O O O O Hf O O O O O Hf O Hf O O O O Hf O O Hf O Hf O Hf O O O O O O Hf O O O O Hf Hf Hf O Hf O O Hf O O O Hf O Hf O O O Hf Hf O O Hf O Hf O O O Hf O Hf O O In O O In In In O In O O In O O In O In In O O O O In O In O O O O In", "tags": "001010101101101100101000000111100101010101101000101000101111001110101011212122221212212111121121211212122211222212112122112122122122112111121211111111111111111111111111111111", "positions_angstrom": [[5.346, 7.885, 5.44], [6.791, 5.822, 5.841], [9.178, 10.366, 12.249], [0.037, 2.566, 6.656], [6.171, 5.504, 12.189], [3.437, 4.273, 8.075], [8.198, 7.186, 11.414], [1.665, 0.792, 5.688], [6.346, 8.943, 13.738], [9.291, 1.168, 9.89], [1.586, 2.216, 6.45], [7.521, 4.922, 10.089], [4.689, 4.551, 14.062], [2.336, 8.826, 7.186], [7.817, 0.59, 9.467], [1.675, 3.422, 9.818], [7.77, 0.373, 6.288], [4.191, 5.452, 5.816], [8.51, 4.827, 12.688], [1.474, 7.513, 7.663], [4.173, 2.487, 9.827], [8.383, 5.905, 6.11], [7.542, 0.557, 7.884], [5.347, 9.317, 7.636], [9.937, 8.491, 5.9], [5.214, 8.133, 8.751], [2.143, 9.734, 5.825], [0.496, 4.46, 11.951], [6.512, 9.088, 12.127], [3.863, 7.951, 9.68], [3.667, 4.461, 15.311], [5.153, 6.782, 7.836], [8.458, 3.424, 7.975], [4.324, 0.254, 11.135], [2.932, 2.97, 8.89], [5.355, 2.357, 12.376], [5.375, 6.476, 6.238], [9.999, 10.479, 14.835], [8.534, 5.994, 7.735], [2.088, 8.559, 11.496], [9.028, 3.075, 6.477], [0.859, 1.211, 11.828], [10.056, 4.966, 9.562], [8.937, 9.77, 5.989], [2.161, 5.864, 10.548], [9.098, 7.178, 5.363], [3.725, 9.862, 5.384], [1.899, 6.135, 6.883], [2.706, 0.493, 13.94], [8.52, 4.809, 8.845], [7.322, 8.467, 10.879], [2.922, 4.879, 6.644], [5.168, 9.394, 6.008], [10.449, 7.977, 7.354], [9.446, 9.557, 13.615], [0.84, 8.941, 5.121], [6.346, 7.804, 9.807], [2.71, 3.169, 15.038], [8.032, 9.57, 9.989], [9.805, 3.738, 12.752], [6.382, 10.398, 5.575], [2.355, 1.893, 7.836], [2.431, 7.5, 10.356], [6.575, 1.337, 10.2], [9.798, 1.147, 11.435], [8.192, 1.866, 5.78], [5.109, 1.635, 10.901], [2.261, 3.598, 5.852], [1.32, 7.638, 9.219], [8.988, 4.465, 5.625], [0.958, 4.75, 10.408], [7.624, 5.674, 11.525], [3.928, 2.845, 24.111], [9.346, 9.428, 18.358], [2.639, 4.598, 24.481], [6.077, 7.786, 18.002], [1.262, 4.597, 23.011], [0.14, 9.847, 22.714], [7.92, 6.34, 22.52], [7.914, 9.842, 22.52], [6.559, 9.6, 18.806], [3.925, 9.845, 24.111], [9.785, 6.4, 18.51], [5.393, 6.346, 22.713], [5.079, 8.095, 24.532], [9.377, 4.091, 17.387], [2.666, 9.845, 22.528], [7.789, 2.971, 16.691], [10.277, 6.386, 15.576], [2.764, 2.657, 17.184], [3.892, 2.69, 18.812], [7.884, 8.094, 24.472], [6.724, 0.855, 20.882], [4.059, 1.17, 16.29], [1.262, 8.098, 23.013], [1.289, 8.242, 20.924], [2.634, 1.095, 24.482], [5.31, 9.919, 20.445], [9.144, 1.064, 19.922], [3.93, 6.345, 24.109], [1.397, 1.156, 20.964], [6.514, 4.597, 23.006], [9.168, 7.991, 20.505], [10.325, 8.098, 24.536], [5.081, 4.596, 24.533], [2.636, 8.098, 24.484], [7.542, 4.808, 15.635], [8.718, 1.233, 16.968], [9.173, 9.845, 24.104], [2.67, 6.349, 22.527], [0.143, 2.848, 22.715], [5.389, 9.848, 22.716], [6.769, 4.632, 20.842], [9.175, 2.846, 24.104], [0.518, 4.654, 18.828], [2.32, 9.968, 20.444], [5.076, 1.097, 24.535], [2.692, 2.833, 20.422], [7.883, 1.098, 24.468], [10.323, 1.096, 24.532], [8.756, 5.999, 16.7], [3.884, 0.766, 20.427], [7.886, 4.599, 24.481], [6.605, 8.298, 20.905], [6.506, 1.097, 23.003], [7.917, 2.854, 22.52], [8.208, 9.777, 20.223], [0.146, 6.348, 22.72], [10.328, 4.595, 24.534], [1.239, 2.635, 18.862], [1.26, 1.097, 23.011], [9.175, 6.344, 24.106], [4.014, 4.49, 20.603], [6.888, 3.051, 18.443], [6.509, 8.097, 23.002], [3.884, 8.531, 20.203], [8.191, 6.047, 20.329], [10.387, 8.284, 13.453], [1.359, 9.768, 18.713], [2.668, 2.843, 22.529], [0.237, 8.067, 19.196], [5.39, 2.848, 22.715], [1.24, 7.152, 14.415], [1.442, 4.522, 20.71], [4.499, 8.321, 16.933], [3.003, 6.726, 17.229], [6.657, 2.378, 15.008], [1.944, 4.578, 17.437], [3.527, 9.773, 15.736], [2.5, 10.461, 11.904], [8.529, 9.775, 16.388], [4.606, 6.336, 18.612], [5.303, 4.339, 18.931], [2.013, 8.357, 15.771], [9.097, 2.502, 11.995], [10.503, 0.968, 18.266], [1.768, 6.684, 18.917], [2.52, 6.624, 13.017], [6.685, 4.041, 13.779], [9.306, 4.431, 20.166], [7.958, 2.773, 20.336], [4.753, 1.597, 14.299], [5.343, 10.034, 14.383], [5.814, 7.494, 14.141], [2.944, 5.91, 15.362], [1.257, 1.363, 16.614], [4.471, 6.398, 13.082], [7.921, 9.213, 14.274], [0.99, 1.639, 14.582], [7.637, 7.878, 16.689], [10.218, 3.25, 14.215], [7.194, 6.138, 18.569], [4.447, 4.091, 16.677], [3.267, 6.412, 20.456]]}, "run_times": ["melt and quench of 2 cells with the learned potential PET-MAD, 64 runs (174 atoms): 3,226 to 5,689 s each on 4 vCPUs (AMD EPYC, Intel Xeon).", "r²SCAN relaxation, 127 runs (174 atoms): 132 to 1,174 s each on 16 vCPUs (AMD EPYC, Intel Xeon).", "HSE06 single point, 4 runs (174 atoms): 539 to 1,012 s each on 16 vCPUs (AMD EPYC, Intel Xeon)."]}